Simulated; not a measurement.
{"series": "Br crossing amorphous conductors", "what_changes": "the host", "about": "These values are gathered from the members' own records, and the series may have further members that aren't given here. A pair of members is compared in the methods that have both. The methods disagree on it if two put it in opposite orders, each by more than any stated margin, and it's otherwise too close to tell if one is within that margin. Signs are counted likewise. A percentage is null where the mean size is within the margin. Agreement between methods doesn't show that they're right.", "quantities": [{"quantity": "the solution energy at a cell's lowest site, from the element's gas (or diamond, or α-boron), in eV"}, {"quantity": "the activation energy of permeation: the highest saddle on the lowest endless chain, from the element's gas (or diamond, or α-boron), in eV", "methods_and_checks": [{"for": ["amorphous Co₅₅W₄₅"], "about": "Plane-wave PAW DFT in VASP 6.6.1, as means over periodic cells of 100 to 120 atoms that learned potentials quenched. The learned potential PET-OMat-S 1.0 mapped the guest's sites and hops. PBEsol chose among them, and relaxed the lowest site and the highest saddle. r²SCAN and RPBE are single points on those structures, scaled to their own volumes of the host, and may themselves prefer others. r²SCAN overstates this host's moments. No value includes vibrations, and the search can miss a lower site or chain. Between the cells of one glass, the activation energy of diffusion has a standard deviation of about 15%. The solution energy's is 0.06 eV for H in alloys and 0.2 eV in nitrides and carbides (of a typical 0.4 eV), 0.2 to 0.3 eV for N, O and F (about 10%), 0.3 to 0.4 eV for B, C and Cl (35 to 50%), and 0.2, 0.45 and 0.7 eV for He, S and Ar (about 20%). Br's is 0.7 eV, as large as its typical value. A smaller difference between two hosts may be chance. This sort of case hasn't been checked against measurements. For H in metallic glasses, the same calculation mostly gave barriers that were too high, by 30 to 80%, and too low a D."}, {"for": ["amorphous Ru₅₀Ta₅₀", "amorphous TaN", "amorphous Ta₂N", "amorphous Ta₃₆Si₁₄N₅₀", "amorphous Ta₄N₅", "amorphous TiSi", "amorphous Ti₃₅Al₁₅N₅₀", "amorphous Ti₃₅Si₂₂N₄₃", "amorphous Ti₃₇Al₂₇C₃₆", "amorphous Ti₄₂Si₈N₅₀", "amorphous WSi₂", "amorphous W₂N"], "about": "Plane-wave PAW DFT in VASP 6.6.1, as means over periodic cells of 100 to 120 atoms that learned potentials quenched. The learned potential PET-MAD-S 1.6 mapped the guest's sites and hops. r²SCAN chose among them, and relaxed the lowest site and the highest saddle. PBEsol and RPBE are single points on those structures, scaled to their own volumes of the host, and may themselves prefer others. No value includes vibrations, and the search can miss a lower site or chain. Between the cells of one glass, the activation energy of diffusion has a standard deviation of about 15%. The solution energy's is 0.06 eV for H in alloys and 0.2 eV in nitrides and carbides (of a typical 0.4 eV), 0.2 to 0.3 eV for N, O and F (about 10%), 0.3 to 0.4 eV for B, C and Cl (35 to 50%), and 0.2, 0.45 and 0.7 eV for He, S and Ar (about 20%). Br's is 0.7 eV, as large as its typical value. A smaller difference between two hosts may be chance. This sort of case hasn't been checked against measurements. For H in metallic glasses, the same calculation mostly gave barriers that were too high, by 30 to 80%, and too low a D."}], "members": [{"member": "amorphous Co₅₅W₄₅"}, {"member": "amorphous Ru₅₀Ta₅₀", "note": "Its record lists doubts.", "RPBE": 4.41}, {"member": "amorphous TaN", "note": "Its record lists doubts.", "RPBE": 5.49}, {"member": "amorphous Ta₂N", "note": "Its record lists doubts.", "RPBE": 4.54}, {"member": "amorphous Ta₃₆Si₁₄N₅₀", "note": "The mean activation energies are over only 2 of the 3 cells. Its record lists doubts.", "RPBE": 4.34}, {"member": "amorphous Ta₄N₅", "note": "The mean activation energies are over only 2 of the 3 cells. Its record lists doubts.", "RPBE": 4.72}, {"member": "amorphous TiSi", "note": "Its record lists doubts.", "RPBE": 3.56}, {"member": "amorphous Ti₃₅Al₁₅N₅₀", "note": "The mean activation energies are over only 2 of the 3 cells. Its record lists doubts.", "RPBE": 4.35}, {"member": "amorphous Ti₃₅Si₂₂N₄₃", "note": "The mean activation energies are over only 1 of the 3 cells. Its record lists doubts.", "RPBE": 4.8}, {"member": "amorphous Ti₃₇Al₂₇C₃₆", "note": "Its record lists doubts.", "RPBE": 3.42}, {"member": "amorphous Ti₄₂Si₈N₅₀", "note": "The mean activation energies are over only 1 of the 3 cells. Its record lists doubts.", "RPBE": 4.1}, {"member": "amorphous WSi₂", "note": "The mean activation energies are over only 1 of the 3 cells. Its record lists doubts.", "RPBE": 5.21}, {"member": "amorphous W₂N", "note": "The mean activation energies are over only 1 of the 3 cells. Its record lists doubts.", "RPBE": 5.64}]}, {"quantity": "the activation energy of diffusion: the highest saddle on the lowest endless chain, over the lowest site, in eV", "methods_and_checks": [{"for": ["amorphous Co₅₅W₄₅"], "about": "Plane-wave PAW DFT in VASP 6.6.1, as means over periodic cells of 100 to 120 atoms that learned potentials quenched. The learned potential PET-OMat-S 1.0 mapped the guest's sites and hops. PBEsol chose among them, and relaxed the lowest site and the highest saddle. r²SCAN and RPBE are single points on those structures, scaled to their own volumes of the host, and may themselves prefer others. r²SCAN overstates this host's moments. No value includes vibrations, and the search can miss a lower site or chain. Between the cells of one glass, the activation energy of diffusion has a standard deviation of about 15%. The solution energy's is 0.06 eV for H in alloys and 0.2 eV in nitrides and carbides (of a typical 0.4 eV), 0.2 to 0.3 eV for N, O and F (about 10%), 0.3 to 0.4 eV for B, C and Cl (35 to 50%), and 0.2, 0.45 and 0.7 eV for He, S and Ar (about 20%). Br's is 0.7 eV, as large as its typical value. A smaller difference between two hosts may be chance. This sort of case hasn't been checked against measurements. For H in metallic glasses, the same calculation mostly gave barriers that were too high, by 30 to 80%, and too low a D."}, {"for": ["amorphous Ru₅₀Ta₅₀", "amorphous TaN", "amorphous Ta₂N", "amorphous Ta₃₆Si₁₄N₅₀", "amorphous Ta₄N₅", "amorphous TiSi", "amorphous Ti₃₅Al₁₅N₅₀", "amorphous Ti₃₅Si₂₂N₄₃", "amorphous Ti₃₇Al₂₇C₃₆", "amorphous Ti₄₂Si₈N₅₀", "amorphous WSi₂", "amorphous W₂N"], "about": "Plane-wave PAW DFT in VASP 6.6.1, as means over periodic cells of 100 to 120 atoms that learned potentials quenched. The learned potential PET-MAD-S 1.6 mapped the guest's sites and hops. r²SCAN chose among them, and relaxed the lowest site and the highest saddle. PBEsol and RPBE are single points on those structures, scaled to their own volumes of the host, and may themselves prefer others. No value includes vibrations, and the search can miss a lower site or chain. Between the cells of one glass, the activation energy of diffusion has a standard deviation of about 15%. The solution energy's is 0.06 eV for H in alloys and 0.2 eV in nitrides and carbides (of a typical 0.4 eV), 0.2 to 0.3 eV for N, O and F (about 10%), 0.3 to 0.4 eV for B, C and Cl (35 to 50%), and 0.2, 0.45 and 0.7 eV for He, S and Ar (about 20%). Br's is 0.7 eV, as large as its typical value. A smaller difference between two hosts may be chance. This sort of case hasn't been checked against measurements. For H in metallic glasses, the same calculation mostly gave barriers that were too high, by 30 to 80%, and too low a D."}], "members": [{"member": "amorphous Co₅₅W₄₅"}, {"member": "amorphous Ru₅₀Ta₅₀", "note": "Its record lists doubts.", "RPBE": 2.47}, {"member": "amorphous TaN", "note": "Its record lists doubts.", "RPBE": 4.91}, {"member": "amorphous Ta₂N", "note": "Its record lists doubts.", "RPBE": 3.91}, {"member": "amorphous Ta₃₆Si₁₄N₅₀", "note": "The mean activation energies are over only 2 of the 3 cells. Its record lists doubts.", "RPBE": 4.22}, {"member": "amorphous Ta₄N₅", "note": "The mean activation energies are over only 2 of the 3 cells. Its record lists doubts.", "RPBE": 4.72}, {"member": "amorphous TiSi", "note": "Its record lists doubts.", "RPBE": 2.77}, {"member": "amorphous Ti₃₅Al₁₅N₅₀", "note": "The mean activation energies are over only 2 of the 3 cells. Its record lists doubts.", "RPBE": 5.15}, {"member": "amorphous Ti₃₅Si₂₂N₄₃", "note": "The mean activation energies are over only 1 of the 3 cells. Its record lists doubts.", "RPBE": 4.72}, {"member": "amorphous Ti₃₇Al₂₇C₃₆", "note": "Its record lists doubts.", "RPBE": 3.08}, {"member": "amorphous Ti₄₂Si₈N₅₀", "note": "The mean activation energies are over only 1 of the 3 cells. Its record lists doubts.", "RPBE": 4.4}, {"member": "amorphous WSi₂", "note": "The mean activation energies are over only 1 of the 3 cells. Its record lists doubts.", "RPBE": 3.64}, {"member": "amorphous W₂N", "note": "The mean activation energies are over only 1 of the 3 cells. Its record lists doubts.", "RPBE": 4.3}]}]}